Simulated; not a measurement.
{"formula": "GaAlP2", "space_group": "I-42d", "property": "point defect", "of": {"defect": "Mg on Al's site"}, "method": {"name": "r²SCAN supercell at one k-point, searched from several starting structures in PBEsol, corrected for its size, and set against HSE06's band edges", "program": "VASP 6.6.1, with our DFT code for the band edges and the permittivity, and pydefect 0.10.1 for the correction", "known_error": "Twenty-four acceptors' levels were 0.26 eV from measured ones on average, and mostly too deep; formation energies were 0.5 eV off for Schottky and Frenkel pairs, nearly all in halides, and a like calculation of neutral oxygen vacancies was 0.8 eV off."}, "notes": ["Charges from +1 to −1 were calculated, in a supercell of 48 atoms whose images lie 10.2 Å apart. There, at one mean-value k-point, away from Γ, VASP relaxed eight defect structures with PBEsol, and then, with r²SCAN, the best at each charge that the defect held. A relaxation stops, often at its first step in the second functional, once it is predicted to gain under 4 meV more in the first or 8 meV in the second, and that gain is counted. One that runs out of steps may have up to 50 meV left. The size correction (after Kumagai and Oba) uses a static permittivity of 10.4.", "Only the nearest neighbours are listed, so longer bonds may be left out.", "The remaining notes are on the crystal's structure and ground state.", "The gap in r²SCAN is typically 20 to 30% too narrow, by our tests."], "caution": "Some of these results are doubtful; see the notes after them.", "values": {"host_band_gap_eV": 2.28, "stable_charges": [0, -1], "transition_levels": [{"charges": "0/-1", "above_valence_band_eV": 0.08, "below_conduction_band_eV": 2.2, "kind": "shallow acceptor"}], "formation_energy_with_fermi_level_at_valence_band_top_eV": {"0": 1.69, "-1": 1.77}, "formation_energy_with_fermi_level_in_mid_gap_eV": 0.63, "growth_for_these_energies": {"favours_the_defect": "most", "chemical_potentials_from_elements_at_0_K_eV": {"Mg": -1.25, "Al": -1.3}, "in_equilibrium_with": ["solid AlP from the Materials Project", "solid Mg₃P₂ from the Materials Project", "solid MgP₄ from the Materials Project"]}}, "structure": {"cell": {"a": 5.465, "c": 10.935}, "sites": [["Ga", "4a", 0, 0, 0], ["Al", "4b", 0, 0, 0.5], ["P", "8d", 0.2496, 0.25, 0.125]], "relaxed_in": "r²SCAN", "starting_structure": "a calculated one from the Alexandria database"}, "ground_state": {"method": "r²SCAN", "program": "our DFT code", "energy_above_hull_meV_per_atom": 4, "magnetic_order": "none"}, "notes_on_the_results": {"notes": ["Aligned by the mean electrostatic potential, HSE06's valence-band top lies 0.29 eV below r²SCAN's, and its conduction-band bottom 0.08 eV above r²SCAN's, whose gap is 1.92 eV with the supercell's settings. Unless it is said below, a deep level stays put while those edges move, so its depth changes by that edge's shift.", "The level (0/−1) is shallow: no deeper state of its hole was found by a search that began in PBEsol, and a hydrogen-like model with a calculated band mass of 0.66 free-electron masses binds it by roughly 0.083 eV.", "At a charge of −1, it has 4 P at 2.47 Å, where Al had 4 P at 2.37 Å.", "These energies put the crystal 4 meV per atom above its competing phases of other formulas, which is within the functional's error, so it is taken as level with them, which narrows the chemical potentials' range or fixes them.", "With the Fermi level at the valence-band top, the formation energy is 2.18 eV at a charge of +1. By these runs that charge is never stable, and in a larger cell the defect may not keep it.", "With the Fermi level less than 0.51 eV below the conduction-band bottom its energy is below zero, so it would form until it had pushed the Fermi level back.", "Another form of this crystal is 1 meV per atom lower, so this one may be unstable to a distortion that this supercell can't hold."]}, "run_times": {"this_property": ["Our DFT code, r²SCAN single point (8 atoms, 75 k-points): 6 s on 4 vCPUs (AMD EPYC).", "Our DFT code, HSE06 single point with band energies (8 atoms, 75 k-points, bands at 3 k-points): 28 s on 16 vCPUs (AMD EPYC).", "Our DFT code, r²SCAN single point with band energies (8 atoms, 147 k-points, bands at 4 k-points): 9 s on 4 vCPUs (AMD EPYC).", "Our DFT code, r²SCAN DFPT Γ-point phonons, permittivity and Born charges with their ground state (8 atoms, 5×5×5 k-mesh, further k-points of its own for the field's response): 27 s on 16 vCPUs (AMD EPYC).", "pydefect, finite-size charge corrections, 8 runs: 2 to 3 s each on 4 vCPUs (AMD EPYC), summing to 22 s.", "Its runs, timed or not, include those on the perfect crystal, and any on an element, but not those behind its hull of competing phases."]}}